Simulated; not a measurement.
{"formula": "MnSiO3", "space_group": "P2_1/c", "property": "core-level binding energy in X-ray photoemission", "of": {"line": "O 1s"}, "method": {"name": "HSE06 without the valence electrons' spin–orbit coupling, with a core electron taken out of one atom in a supercell of 80 atoms, and the valence electrons relaxed (ΔSCF)", "program": "dft", "known_error": "In our tests without moments, this calculation in HSE06 missed 25 measured lines of B to Ti by 0.45 eV on average, mostly on the low side."}, "notes": ["The spins were started in the crystal's antiferromagnetic order, but without its U.", "Counted from the valence band's top, an energy tells as much of that top as of the atom's charge, and a spectrum that is counted from the Fermi level would lie higher.", "The sites of O are numbered as the structure lists them, and a value without a site is the mean over its atoms.", "The energies are the calculation's own, with no measured line to set their scale. In the supercell, the DFT code's search for a lower state of the electrons was off. Satellites, vibrations and surfaces are left out.", "The remaining notes are on the crystal's structure and ground state.", "The measured crystal that matches it was made under high pressure, and may be only metastable at normal pressure.", "In our tests on oxides of divalent Mn or Ni, the gap in r²SCAN with a U was mostly too narrow, by up to 1.8 eV.", "r²SCAN+U can choose the wrong magnetic order, or give one to a crystal that really has none."], "structure": {"cell": {"a": 9.616, "b": 9.234, "c": 5.318, "beta": 102.89}, "sites": [["Mn", "4e", 0.2481, 0.0122, 0.4797], ["Mn", "4e", 0.249, 0.649, 0.4836], ["Si", "4e", 0.0505, 0.1653, 0.8004], ["Si", "4e", 0.4552, 0.1628, 0.2414], ["O", "4e", 0.1013, 0.213, 0.1081], ["O", "4e", 0.1225, 0.6593, 0.77], ["O", "4e", 0.1297, 0.0182, 0.7548], ["O", "4e", 0.3722, 0.6615, 0.1945], ["O", "4e", 0.3801, 0.0071, 0.2187], ["O", "4e", 0.3968, 0.2404, 0.4792]], "relaxed_in": "r²SCAN+U (U = 1.7 eV on Mn)", "starting_structure": "a measured one from the Crystallography Open Database"}, "values": {"binding_energy_from_the_valence_band_top_eV": 529.12, "binding_energy_from_the_valence_band_top_by_site_eV": {"O1": 529.87, "O2": 528.88, "O3": 528.67, "O4": 528.89, "O5": 528.52, "O6": 529.86}, "counted_from": "the valence band's top"}, "ground_state": {"method": "r²SCAN+U", "program": "dft", "energy_above_hull_meV_per_atom": 0, "magnetic_order": "antiferromagnetic"}, "notes_on_the_results": {"notes": ["The same calculation in plain r²SCAN gives a mean of 531.06 eV. Part of that difference is the core's own, and alike in all of the element's crystals.", "The hole leaves the supercell charged. The DFT code adds 0.64 eV for its periodic images, with the electrons' permittivity of 3.2 to 3.4 that it gives in PBEsol+U."]}, "run_times": {"this_property": ["HSE06 single point (40 atoms, 10 k-points, spin-polarised): 84 s on 16 vCPUs (AMD EPYC).", "PBEsol+U DFPT permittivity and Born charges with their ground state (40 atoms, 20 k-points, further k-points of its own for the field's response, spin-polarised): 2.1 min on 16 vCPUs (AMD EPYC).", "pydefect, image-charge correction: 2 s on 4 vCPUs (AMD EPYC).", "HSE06 ΔSCF core-level binding energy from a ground state and a core-hole run, 6 runs (80 atoms, 5 k-points, spin-polarised): 64 to 69 min each on 16 vCPUs (AMD EPYC), summing to 6.6 h.", "r²SCAN+U single point (40 atoms, 10 k-points, spin-polarised): 41 s on 4 vCPUs (AMD EPYC).", "r²SCAN single point (40 atoms, 10 k-points, spin-polarised): 38 s on 4 vCPUs (AMD EPYC).", "r²SCAN ΔSCF core-level binding energy from a ground state and a core-hole run, 6 runs (80 atoms, 5 k-points, spin-polarised): 2.2 to 3.0 min each on 16 vCPUs (AMD EPYC), summing to 15 min.", "Together these used 110 vCPU-hours."]}}